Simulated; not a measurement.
{"formula": "LaRh", "space_group": "P6_3/mmc", "property": "electric field gradients and quadrupole couplings", "method": {"name": "r²SCAN", "program": "dft", "known_error": "In our tests on 74 crystals, 83 quadrupole couplings of various elements lay typically 10% from the measured ones, and within 25% four times in five, though small ones can be far off."}, "notes": ["The gradients are for atoms at rest. Vzz is the tensor's principal value of largest size. A coupling is the size of eQVzz/h, for the isotope's tabulated quadrupole moment Q (Stone, IAEA, INDC(NDS)-0833, 2021)."], "caution": "Some of these results are doubtful; see the notes after them.", "values": {"sites": {"La": {"Vzz_1e21_V_per_m2": 7.67, "asymmetry": 0.0, "Vzz_axis": "along c", "isotope": "139La", "quadrupole_coupling_size_MHz": 38.2, "highest_NQR_line_MHz": 8.19}, "Rh": {"Vzz_1e21_V_per_m2": -15.4, "asymmetry": 0.0}}}, "structure": {"cell": {"a": 4.406, "c": 5.893}, "sites": [["La", "2c", "1/3", "2/3", 0.25], ["Rh", "2a", 0, 0, 0]], "relaxed_in": "r²SCAN", "starting_structure": "a calculated one from the Alexandria database"}, "ground_state": {"method": "r²SCAN", "program": "dft", "energy_above_hull_meV_per_atom": 0, "magnetic_order": "none"}, "notes_on_the_results": {"notes": ["At Rh, a coarser mesh of k-points may change the gradient by up to a quarter, or by 0.04 × 10²¹ V/m² where it is small."]}, "run_times": {"this_property": ["r²SCAN single point with electric field gradients (4 atoms, 11,875 k-points): 13 s on 16 vCPUs (AMD EPYC).", "r²SCAN single point with electric field gradients (4 atoms, 5,054 k-points): 20 s on 4 vCPUs (AMD EPYC).", "Together these used 4.8 vCPU-minutes."]}}